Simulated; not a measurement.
{"formula": "MgRh2Ga3", "space_group": "Cmmm", "property": "relaxed structure and formation energy", "method": {"name": "r²SCAN", "program": "dft", "known_error": "On alloys and other crystals with few anions or none in our tests, it missed measured formation enthalpies by 0.05 eV per atom and volumes by 1.5% on average. Its competing phases and elements may have used any of our builds. Put on one zero, their energies agreed within 0.13 meV per atom in nine of ten, but about one magnetic run in fifty ended in another state."}, "notes": ["The hull is built from a list of measured and predicted phases of these elements, in the same method. Most of those were relaxed by a learned potential and then loosely by DFT, which in a few left the potential's cell as it was.", "In our tests the cohesive energies of 22 transition metals missed by 0.4 eV per atom on average, and a compound carries its elements' errors in proportion.", "The states at the Fermi level are averaged over about 0.1 eV.", "A label such as Ga1 counts that element's sites, in the structure's order.", "The formation energy is relative to hcp Mg, fcc Rh and α-Ga.", "Our list of phases has no other structure of this formula, so none was compared."], "values": {"formation_energy_eV_per_atom": -0.559, "energy_above_hull_meV_per_atom": 74, "cohesive_energy_eV_per_atom": 4.08, "band_gap_eV": 0.0, "states_at_fermi_level_per_eV_per_atom": 0.29, "unenhanced_sommerfeld_coefficient_mJ_per_K2_per_mol_of_atoms": 0.69, "density_g_per_cm3": 6.96, "volume_Å3_per_atom": 17.48, "magnetic_order": "none", "dimensions_of_bonding": 3, "is_polar": false, "nearest_neighbours_Å": {"Rh–Ga": 2.52, "Mg–Rh": 2.74}, "neighbours": {"Mg": "4 Rh at 2.74 Å, 2 Mg at 2.83 Å and 4 Ga at 3.05 Å", "Rh": "6 Ga (2 at 2.52 and 4 at 2.53 Å), 2 Mg at 2.74 Å and 2 Rh at 2.83 Å", "Ga1": "4 Rh at 2.52 Å and 6 Ga (2 at 2.83 and 4 at 3.05 Å)", "Ga2": "4 Rh at 2.53 Å, 4 Ga (2 at 2.83 and 2 at 3.05 Å) and 2 Mg at 3.05 Å"}, "lowest_mixture_of_other_formulas": [{"formula": "MgRhGa2", "space_group": "P2_1/c", "share_of_atoms": 0.583, "formation_energy_eV_per_atom": -0.572, "structure_is_by_analogy": true}, {"formula": "MgRh6Ga5", "space_group": "Immm", "share_of_atoms": 0.25, "formation_energy_eV_per_atom": -0.773, "structure_is_from": "Alexandria"}, {"formula": "Rh3Ga5", "space_group": "P-1", "share_of_atoms": 0.167, "formation_energy_eV_per_atom": -0.633, "structure_is_from": "the Materials Project"}], "energy_above_that_mixture_meV_per_atom": 74}, "structure": {"cell": {"a": 8.376, "b": 8.861, "c": 2.826}, "sites": [["Mg", "2a", 0, 0, 0], ["Rh", "4j", 0, 0.2648, 0.5], ["Ga", "2b", 0.5, 0, 0], ["Ga", "4e", 0.25, 0.25, 0]], "relaxed_in": "r²SCAN", "before_relaxation": {"source": "a calculated one from the Alexandria database", "space_group": "Cmcm", "cell": {"a": 8.948, "b": 8.446, "c": 5.711}, "sites": [["Mg", "4c", 0, 0.0108, 0.25], ["Rh", "8e", 0.2642, 0, 0], ["Ga", "4c", 0, 0.4954, 0.25], ["Ga", "8g", 0.2435, 0.7509, 0.25]]}}, "notes_on_the_results": {"notes": ["DFT reaches this structure both by itself and after a learned potential has taken the relaxation's first steps. No distortion of lower symmetry was looked for, except any that an order of spins or orbitals brings, so the crystal may be unstable against one.", "The crystal's relaxation began in space group Cmcm with 12 atoms in the primitive cell, and ended within 0.03 Å of the higher symmetry of space group Cmmm.", "No lower state came from starting with parallel spins."]}, "run_times": {"relaxation_and_ground_state": ["The learned potential PET-MAD, first guess at the structure, which DFT may not use (12 atoms): 14 s on 4 vCPUs (Intel Xeon).", "r²SCAN single point, 10 runs: from 9 s (6 atoms, 90 k-points, spin-polarised) to 27 s (6 atoms, 832 k-points) on 4 vCPUs (Intel Xeon), summing to 2.8 min.", "r²SCAN relaxation, 5 runs: from 8 s (12 atoms, 105 k-points, 4 steps) to 17 s (12 atoms, 180 k-points, 2 steps) on 16 vCPUs, summing to 60 s.", "r²SCAN relaxation (6 atoms, 350 k-points, 5 steps): 19 s on 4 vCPUs (Intel Xeon).", "r²SCAN single point with band energies (6 atoms, 448 k-points, bands at 347 k-points): 10 s on 16 vCPUs (Intel Xeon).", "Together these used 32 vCPU-minutes."]}}